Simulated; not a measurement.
{"formula": "Mg3[BPO4(OH)3]2·6H2O", "space_group": "P-1", "property": "quasiparticle band gap", "method": {"name": "G₀W₀ from r²SCAN, without phonons or spin–orbit coupling", "program": "dft", "known_error": "In our tests on 11 crystals to which it gave over 7 eV, G₀W₀ from r²SCAN missed the measured band gap by 0.45 eV on average and by up to 0.9, and was too wide in all five oxides and too narrow in three of four fluorides."}, "notes": ["Excitons absorb light below this gap: by some tens of meV in a covalent semiconductor, by up to several tenths of an eV in an oxide, and by 1 to 4 eV where molecular ions or separate groups, such as NO₂⁻ or VO₄³⁻, hold them.", "The DFT code gives the quasiparticle levels, and our own scripts extrapolate them in plane waves and k-points and interpolate them onto a denser mesh of k-points.", "Coordinates of k are in the reciprocal axes of the conventional cell."], "values": {"band_gap_eV": 9.06, "gap_type": "indirect", "valence_top_at": "zone-boundary point k = (0.5, 0.5, 0.5)", "conduction_bottom_at": "Γ", "least_direct_gap_eV": 9.2, "least_direct_gap_at": "Γ", "numerical_error_eV": 0.1, "quasiparticle_weight_at_valence_top": 0.82, "quasiparticle_weight_at_conduction_bottom": 0.88, "gap_between_the_same_states_in_r²SCAN_eV": 5.96, "gap_between_the_same_states_with_bare_exchange_eV": 15.7}, "structure": {"cell": {"a": 6.25, "b": 6.286, "c": 9.689, "alpha": 83.33, "beta": 83.95, "gamma": 73.34}, "sites": [["Mg", "1a", 0, 0, 0], ["Mg", "2i", 0.3196, 0.3357, 0.3336], ["H", "2i", 0.1368, 0.3416, 0.8465], ["H", "2i", 0.1468, 0.1548, 0.5682], ["H", "2i", 0.158, 0.3869, 0.5998], ["H", "2i", 0.2962, 0.6878, 0.1228], ["H", "2i", 0.3156, 0.6751, 0.4642], ["H", "2i", 0.3464, 0.1352, 0.8546], ["H", "2i", 0.3224, 0.3378, 0.0502], ["H", "2i", 0.4435, 0.6669, 0.8967], ["H", "2i", 0.5161, 0.9065, 0.3655], ["B", "2i", 0.236, 0.8739, 0.2873], ["P", "2i", 0.1367, 0.7551, 0.7218], ["O", "2i", 0.0114, 0.0132, 0.3391], ["O", "2i", 0.0131, 0.5788, 0.7115], ["O", "2i", 0.1716, 0.7678, 0.8741], ["O", "2i", 0.2146, 0.216, 0.9099], ["O", "2i", 0.2298, 0.8441, 0.1405], ["O", "2i", 0.2382, 0.26, 0.5448], ["O", "2i", 0.2806, 0.6612, 0.3692], ["O", "2i", 0.3551, 0.7116, 0.631], ["O", "2i", 0.4025, -0.0058, 0.3035], ["O", "2i", 0.3914, 0.3947, 0.1187]], "relaxed_in": "r²SCAN+rVV10", "starting_structure": "a measured one from the Crystallography Open Database"}, "ground_state": {"method": "r²SCAN+rVV10", "program": "dft", "energy_above_hull_meV_per_atom": 0, "band_gap_eV": 5.86, "magnetic_order": "none"}, "notes_on_the_results": {"notes": ["G₀W₀ starts from r²SCAN without rVV10, whose gap on this structure is 5.96 eV.", "On 18 k-points, with the screening and the empty bands cut off at 100 eV, G₀W₀'s gap is an unconverged 8.39 eV. Extrapolating the mesh, from 8 and 18 points, changes that by −0.01 eV. Extrapolating the basis, by runs with harder PAW files and cutoffs of up to 260 eV on a coarser mesh, and by a remainder that is fitted to higher cutoffs in small cells, changes it by +0.68 eV. An edge lies between the mesh's points, where the correction is interpolated. The numerical error is about ±0.10 eV, mostly from the basis.", "Leaving out phonons usually makes so wide a gap wider than the real one, but G₀W₀ itself can fall short here, and the two errors then partly cancel: against measured gaps with the phonons' narrowing removed, G₀W₀ from r²SCAN was 0.3 eV too narrow in MgO and 0.9 in LiF."]}, "run_times": {"this_property": ["G₀W₀@r²SCAN quasiparticle energies with their ground state, 3 runs (45 atoms): from 35 s (8 k-points, 912 bands, 100 eV screening cutoff) to 1.7 min (4 k-points, 1,830 bands, 165 eV screening cutoff) on 16 vCPUs (Intel Xeon), summing to 3.1 min.", "G₀W₀@r²SCAN quasiparticle energies with their ground state, 2 runs (45 atoms, 4 k-points): 71 s (912 bands, 100 eV screening cutoff) and 1.8 min (974 bands, 105 eV screening cutoff) on 4 vCPUs (Intel Xeon).", "G₀W₀@r²SCAN quasiparticle energies with their ground state (45 atoms, 4 k-points, 3,530 bands, 260 eV screening cutoff): 86 s on 60 vCPUs (Intel Xeon).", "r²SCAN+rVV10 single point with band energies (45 atoms, 32 k-points, bands at 10 k-points): 15 s on 16 vCPUs (Intel Xeon).", "Together these used 2.5 vCPU-hours."]}}